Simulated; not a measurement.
{"formula": "CsSCN", "space_group": "Pnma", "property": "a first look at the mean thermal expansion and, from orthorhombic up, each axis's", "method": {"name": "quasi-harmonic phonons in a learned potential, starting from the crystal as relaxed in r²SCAN+rVV10", "program": "the learned potential PET-MAD", "settings": {"potential": "PET-MAD"}, "run_in": "PET-MAD", "by_quantity": ["bulk modulus: PET-MAD, Reuss's bound at 300 K, on a structure that the potential relaxed and DFT didn't", "Grüneisen parameter: PET-MAD, quasi-harmonic to first order, on a structure that the potential relaxed and DFT didn't, at 300 K", "heat capacity: PET-MAD, quasi-harmonic to first order, at constant pressure, on a structure that the potential relaxed and DFT didn't, at 300 K", "linear thermal expansion: PET-MAD, quasi-harmonic to first order, on a structure that the potential relaxed and DFT didn't, at 300 K; a mean over directions"], "in_general": "The potential, not DFT, relaxes the crystal, whose phonons are calculated with it pulled and pushed. Grüneisen's relation gives the expansion, at the volume of 0 K. A potential's phonons can change erratically with strain. Which axis expands most is often wrong. The potential gives the forces and stresses. Our own scripts relax the crystal and take its compliance and force constants by finite differences, phonopy interpolates those, and the scripts sum over the modes.", "caveats": ["The phonons are on a dense mesh, with the crystal pulled and pushed a little. The axes are those of its cell in Pnma, with a = 7.96, b = 6.32 and c = 8.45 Å. The values along them are very unsure: the length of our pulls alone can part two equivalent directions by 10 × 10⁻⁶/K, as it did when hcp Zr was treated as orthorhombic. It leaves out electrons, spins, defects, melting and other changes of phase, and any anharmonicity beyond the modes' shift with strain.", "This first-order formula was chosen here over the full quasi-harmonic one because it matched measured expansions better, and this crystal may have been among those compared."]}, "caution": "Some of these results are doubtful; see the notes after them.", "values": {"mean_linear_thermal_expansion_at_300_K_by_a_learned_potential_in_10⁻⁶/K": 52.5, "mean_linear_thermal_expansion_from_300_to_1000_K_by_a_learned_potential_in_10⁻⁶/K": null, "mean_Grüneisen_parameter_at_300_K_by_a_learned_potential": 1.53, "thermal_pressure_coefficient_at_300_K_by_a_learned_potential_in_MPa/K": 1.9, "Reuss_bulk_modulus_at_300_K_by_a_learned_potential_in_GPa": "8.7 (and 12.7 at 0 K without vibrations)", "heat_capacity_at_constant_pressure_at_300_K_by_a_learned_potential_in_J/(K·mol_of_atoms)": 21.5, "thermal_expansion_along_a_at_300_K_by_a_learned_potential_in_10⁻⁶/K": 3.0, "thermal_expansion_along_b_at_300_K_by_a_learned_potential_in_10⁻⁶/K": 91.3, "thermal_expansion_along_c_at_300_K_by_a_learned_potential_in_10⁻⁶/K": 63.2}, "structure": {"cell": {"a": 7.885, "b": 6.186, "c": 8.346}, "sites": [["Cs", "4c", 0.1768, 0.25, 0.1094], ["C", "4c", 0.1697, 0.25, 0.5605], ["N", "4c", 0.2845, 0.25, 0.4698], ["S", "4c", 0.0153, 0.25, 0.6906]], "relaxed_in": "r²SCAN+rVV10", "starting_structure": "a calculated one from the Materials Project"}, "notes_on_the_results": {"notes": ["Thermal expansion, quasi-harmonic to first order, in the learned potential PET-MAD, which learned r²SCAN. The potential itself relaxed the crystal, to 26.55 Å³ per atom, and every value here is for that structure, which DFT didn't relax. The phonons are on a dense mesh, with the crystal pulled and pushed a little. The axes are those of its cell in Pnma, with a = 7.96, b = 6.32 and c = 8.45 Å. The values along them are very unsure: the length of our pulls alone can part two equivalent directions by 10 × 10⁻⁶/K, as it did when hcp Zr was treated as orthorhombic. It leaves out electrons, spins, defects, melting and other changes of phase, and any anharmonicity beyond the modes' shift with strain.", "At 300 K the mean linear coefficient is 52.5 × 10⁻⁶/K: 3.0 along a, 91.3 along b and 63.2 along c. The mean coefficient is 47.5 at 100 K and 51.7 at 200 K. By 400 K its length along an axis has changed by over 1.7%, beyond which this first-order theory isn't trusted. At face value, and if the crystal stays solid, it gives an average of 53.0 from 300 to 1000 K, which isn't counted as a result. The modes and the stiffness are kept as at 0 K, so a real crystal's coefficient usually rises further when hot.", "At 300 K the coefficient is the mean Grüneisen parameter, 1.53, times the heat capacity, 1.24 J/(K cm³), over three times the bulk modulus, 12.1 GPa by Reuss's bound, all at the volume that zero-point motion gives at 0 K. The first two multiply to the thermal pressure coefficient, by which the pressure rises at fixed volume: 1.90 MPa/K.", "The lowest third of the modes, at 49 cm⁻¹ on average and with 65% of their kinetic energy on Cs, have a Grüneisen parameter of 1.93, and add 27.3 × 10⁻⁶/K to the mean coefficient. For the middle third (110 cm⁻¹, 42% on N) those are 1.85 and 25.7, and for the highest (906 cm⁻¹, 57% on C) −0.08 and −0.5.", "If the cell were held, the thermal pressure would grow by 1.40 along a, 2.16 along b and 2.13 along c, in MPa/K. The compliances that turn that into strain, at the volume of 0 K, are S₁₁ = 73.8, S₂₂ = 53.5, S₃₃ = 54.7, S₁₂ = −12.8, S₁₃ = −33.9 and S₂₃ = −2.88 per TPa.", "Zero-point motion changes the static crystal's volume by +0.85%, and warming to 300 K by a further +4.05%. That takes the bulk modulus from the static crystal's 12.7 GPa to 8.7. The heat capacity at 300 K is 20.0 J/(K·mol of atoms) at constant volume, and 21.5 at constant pressure."]}, "run_times": {"this_calculation": ["The learned potential PET-MAD, relaxation (16 atoms): 17 s on 4 vCPUs (Intel Xeon).", "The learned potential PET-MAD, relaxation, and quasi-harmonic phonons in supercells (16-atom unit cell): 3.2 min on 4 vCPUs (Intel Xeon).", "Together these used 14 vCPU-minutes."]}}